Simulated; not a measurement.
{"title": "Br* + H* → HBr(g), at two top atoms that face each other across a trough (Si–Br and Si–H) on otherwise H-covered Si(110)", "sort": "recombinative desorption", "process": "epitaxy on Si from the vapour, or its doping, pretreatment or contamination", "equation": "Br* + H* → HBr(g)", "surface": "H-covered Si(110): unreconstructed. Each dangling bond bears H, except at the reacting site. The site is two top atoms that face each other across a trough (Si and Si), of which the first bears Br and the second H. In the equation, * marks a group on the surface.", "series": [{"series": "recombinative desorption, as the reaction changes (crystal: Si; face: (110); cover of the other sites: H; site: two top atoms that face each other across a trough)", "what_changes": "the reaction", "here": "Br* + H* → HBr(g), at two top atoms that face each other across a trough (Si–Br and Si–H)"}, {"series": "recombinative desorption, as the site changes (reaction: Br* + H* → HBr(g); crystal: Si; face: (110); cover of the other sites: H)", "what_changes": "the site", "here": "at two top atoms that face each other across a trough (Si–Br and Si–H)"}, {"series": "recombinative desorption, as the crystal changes (reaction: Br* + H* → HBr(g); face: (110); cover of the other sites: H; site: two top atoms that face each other across a trough)", "what_changes": "the crystal", "here": "Si, at two top atoms that face each other across a trough (Si–Br and Si–H)"}, {"series": "recombinative desorption, as the site's atoms change (reaction: Br* + H* → HBr(g); crystal: Si; face: (110); cover of the other sites: H; site: two top atoms that face each other across a trough)", "what_changes": "the site's atoms", "here": "at two top atoms that face each other across a trough (Si–Br and Si–H)"}], "method": {"slab": "The slab has 5 atomic layers, and was built at the bulk's r²SCAN+rVV10 lattice constants. Its lowest layer is held, as is the underside's ending of H. The top's reconstruction and cover were chosen, and weren't tested against others. For this record DFT relaxed all but the 24 held atoms of the slab's 84 (Si₆₀H₂₃Br), in a periodic cell of 11.53 by 10.87 Å at 90° (1.25 nm²) that is 22.5 Å high.", "dft": "Plane-wave PAW DFT in our DFT code, with a cutoff of 510 eV (around which the plane waves fade out), a 2×2 mesh of k-points shifted from Γ by 0.5 and 0.5 of a step, Gaussian smearing of 0.02 eV and a dipole correction. Each gas is one molecule in a box, at the same cutoff. Structures were converged on r²SCAN+rVV10's own forces, to 0.03 eV/Å unless a doubt says otherwise, by our optimiser, in which a learned potential only chooses the next point. Each energy is then a single point with a search for lower electronic states, magnetic ones included. The values in HSE06-D3(BJ), rev-vdW-DF2 and RPBE are such single points on r²SCAN+rVV10's structures, and not those methods' own minima or saddles. RPBE has no dispersion term, so can put a state that dispersion binds, as it does a large adsorbed molecule, far too high.", "search": "Paths were searched with the potential PET-MAD (PET-MAD-S 1.6, learned from r²SCAN without spin), with D3(BJ) added. From 1 choice of reacting atoms it relaxed 80 poses with the bonds half made, tried to climb from 1 of them to saddles, and drove the bonds from 10 other starts, and found 10 paths, repeats included. One of the lowest paths was then tried in DFT. A lower path, or another reaction altogether, may exist.", "zero_point_terms": "They are harmonic, from the vibrations of 14 atoms at and around the reacting bonds, with all the others held. Each is for r²SCAN+rVV10's own states, and needn't suit a method whose value is between others."}, "known_errors": ["This sort of step missed our check against measurements. Against 6 measured barriers to the desorption of H₂ from Si, Ge and diamond, and of HCl and HBr from Ge, with zero-point terms added and the lowest of our mechanisms for each, r²SCAN+rVV10 was off by 0.33 eV on average (15% of their mean size), and too high in 4. On the same structures the error was 0.34 eV (15%) in HSE06-D3(BJ), 0.43 eV (19%) in rev-vdW-DF2, 0.49 eV (21%) in RPBE. Of 8 differences over 0.3 eV between those cases, r²SCAN+rVV10 had the right sign in 8, and was off by 0.63 eV (39%) on average. Most of the references rest on desorption peaks with an assumed prefactor, and are uncertain by about 15%. The largest misses, on diamond, are each for one mechanism. ", "In 94 random steps of this kind, a second search with two to four times the tries found a path more than 0.1 eV lower, or one with no barrier, in 6, where barriers averaged 1.0 eV. Six slower ones hadn't ended, and neither search can find a mechanism that wasn't among its routes.", "On our structures, mostly of non-metals, VASP's single points repeated 133 of r²SCAN+rVV10's barriers to 0.008 eV on average (1% of their mean size), and 159 reaction energies to 0.012 eV (1%). A finer k-mesh moved such values by under 0.01 eV on average (under 1%), and by 0.17 eV at most.", "Energies are electronic ones, extrapolated to no smearing, with no zero-point, thermal or entropy terms and no spin–orbit coupling. They hold for this slab and coverage, and the slab's size wasn't varied for this case."], "reacting_bonds": {"site_and_mechanism": "the two groups join and leave", "bonds_to_form": ["Br84–H83"], "bonds_to_break": ["Si8–H83"], "bonds_free_to_break_or_stay": ["Si5–Br84"]}, "outcome": "No saddle was found. The path rose to a shallow minimum 2.86 eV above its start. So as far as it was followed, the step needs only the rise to the products apart. The rest of the way to the gas wasn't calculated.", "values": [{"quantity": "rise with no saddle", "definition": "The energy of the products apart less that of the surface before the step. r²SCAN+rVV10 found no saddle on the way. The other methods didn't test for one.", "eV": {"r²SCAN+rVV10": 3.17, "HSE06-D3(BJ)": 3.24, "rev-vdW-DF2": 3.11, "RPBE": 2.62}, "agreement": "The slab's 3 methods with dispersion span 0.13 eV, or 4% of r²SCAN+rVV10's value.", "zero_point_term_to_add_eV": {"r²SCAN+rVV10": -0.09}}, {"quantity": "reaction energy", "definition": "The energy of the products apart less that of the surface before the step. It's negative where the step releases energy. The surface after is the lowest of 3 relaxed forms.", "eV": {"r²SCAN+rVV10": 3.17, "HSE06-D3(BJ)": 3.24, "rev-vdW-DF2": 3.11, "RPBE": 2.62}, "agreement": "The slab's 3 methods with dispersion agree on the sign, and span 0.13 eV, or 4% of r²SCAN+rVV10's value. RPBE, without dispersion, has the same sign as r²SCAN+rVV10.", "zero_point_term_to_add_eV": {"r²SCAN+rVV10": -0.09}}, {"quantity": "reaction energy before anything leaves", "definition": "The energy of the path's end less that of the surface before the step.", "eV": {"r²SCAN+rVV10": 2.86, "HSE06-D3(BJ)": 2.89, "rev-vdW-DF2": 2.76, "RPBE": 2.62}, "agreement": "The slab's 3 methods with dispersion agree on the sign, and span 0.13 eV, or 5% of r²SCAN+rVV10's value. RPBE, without dispersion, has the same sign as r²SCAN+rVV10.", "zero_point_term_to_add_eV": {"r²SCAN+rVV10": -0.11}}, {"quantity": "desorption energy of what leaves", "definition": "The energy of the products apart less that of the path's end. It includes the surface's relaxation afterwards, and no barrier to it was searched for.", "eV": {"r²SCAN+rVV10": 0.31, "HSE06-D3(BJ)": 0.35, "rev-vdW-DF2": 0.35, "RPBE": 0.0}, "agreement": "The slab's 3 methods with dispersion agree on the sign, and span 0.04 eV, or 13% of r²SCAN+rVV10's value.", "zero_point_term_to_add_eV": {"r²SCAN+rVV10": 0.02}}], "notes": ["HSE06-D3(BJ)'s values are less sure, since the program warned of the path's end (dispersion reference change)."], "states": {"about": "All of these are r²SCAN+rVV10's, unless a key names another method. An atom's number is its place in the cell, and a bonded neighbour is any atom within about 1.3 times the sum of the covalent radii, which at a saddle can be a mere contact. Energies count from the surface before the step, with any arriving gas far away. Stiff vibrations are the harmonic ones above 1300 cm⁻¹, of the atoms around the reacting bonds alone. Bader's charges are left out where their basins were doubtful, and on a slab with covalent bonds between like atoms, where their signs can mislead. Löwdin's are on another scale, and are too positive by the electrons that their orbitals miss, as their mean shows. Atoms' moments are Hirshfeld's. A slab's gap and edges are those of the whole thin slab at its k-points, surface states and underside included, so they aren't the material's own. Those points omit Γ, so they can overstate even the slab's gap, and serve only to compare states. Where a molecule has no bound empty level, its LUMO is a state of its box. The dipole is the whole cell's, and is positive where its positive end is on top.", "in_order": [{"state": "the surface before the step", "is": "a minimum", "energy_eV": 0.0, "lengths_Å": {"Br84–H83": 3.04, "Si8–H83": 1.49, "Si5–Br84": 2.26}, "stiff_vibrations_per_cm": [2149, 2150, 2156, 2160, 2180], "bonded_neighbours_Å": {"Si5": "Br84 2.26, Si2 2.34, Si3 2.34, Si17 2.36", "Si8": "H83 1.49, Si10 2.34, Si11 2.35, Si20 2.35", "H83": "Si8 1.49", "Br84": "Si5 2.26"}, "loewdin_charges_e": {"Si5": 0.29, "Si8": 0.14, "H83": -0.04, "Br84": -0.2, "mean of all atoms": 0.04}, "gap_eV": {"r²SCAN+rVV10": 2.07, "HSE06-D3(BJ)": 2.5}, "band_edges_from_the_vacuum_eV": {"r²SCAN+rVV10": {"highest_filled": -5.46, "lowest_empty": -3.39}, "HSE06-D3(BJ)": {"highest_filled": -5.7, "lowest_empty": -3.2}}, "dipole_e_Å": -0.12}, {"state": "the path's start", "is": "a minimum", "energy_eV": 0.0, "lengths_Å": {"Br84–H83": 3.04, "Si8–H83": 1.49, "Si5–Br84": 2.26}}, {"state": "the path's end", "is": "a minimum", "energy_eV": 2.86, "lengths_Å": {"Br84–H83": 1.56, "Si8–H83": 1.93, "Si5–Br84": 3.73}, "stiff_vibrations_per_cm": [2152, 2153, 2157, 2162], "bonded_neighbours_Å": {"Si5": "Si2 2.33, Si3 2.33, Si17 2.33", "Si8": "Si11 2.33, Si10 2.33, Si20 2.33", "H83": "Br84 1.56", "Br84": "H83 1.56"}, "loewdin_charges_e": {"Si5": 0.04, "Si8": 0.07, "H83": 0.09, "Br84": -0.19, "mean of all atoms": 0.04}, "moments_muB": {"cell": 0.0, "Si5": 0.55, "Si8": -0.36, "Br84": -0.18}, "gap_eV": {"r²SCAN+rVV10": 0.53, "HSE06-D3(BJ)": 0.88}, "dipole_e_Å": -0.26}, {"state": "the surface after the step", "is": "a minimum", "stiff_vibrations_per_cm": [2147, 2148, 2151, 2157], "bonded_neighbours_Å": {"Si5": "Si2 2.33, Si17 2.33, Si3 2.33", "Si8": "Si20 2.33, Si11 2.33, Si10 2.33"}, "loewdin_charges_e": {"Si5": 0.02, "Si8": 0.02, "mean of all atoms": 0.04}, "moments_muB": {"cell": 0.0, "Si8": -0.57, "Si5": 0.57}, "gap_eV": {"r²SCAN+rVV10": 1.21, "HSE06-D3(BJ)": 1.54}, "band_edges_from_the_vacuum_eV": {"r²SCAN+rVV10": {"highest_filled": -5.09, "lowest_empty": -3.89}, "HSE06-D3(BJ)": {"highest_filled": -5.28, "lowest_empty": -3.74}}, "dipole_e_Å": -0.02}, {"state": "the leaving gas", "is": "a molecule of HBr", "lengths_Å": {"Br84–H83": 1.42}, "stiff_vibrations_per_cm": [2636], "bonded_neighbours_Å": {"H83": "Br84 1.42", "Br84": "H83 1.42"}, "loewdin_charges_e": {"H83": 0.22, "Br84": -0.14, "mean of all atoms": 0.04}, "homo_lumo_gap_eV": {"r²SCAN+rVV10": 6.8, "HSE06-D3(BJ)": 7.32}}]}, "structures": {"about": "Positions in Å of the reacting groups and the atoms that hold them, with the vacuum along +z. The slab is periodic in its plane, so two bonded atoms may be printed a cell apart. The minima and saddles are r²SCAN+rVV10's.", "the path's start": "Si2 3.83 1.34 14.87; Si3 7.71 1.34 14.87; Si5 5.77 2.64 14.85; Si8 3.83 6.83 14.89; Si10 1.91 8.17 14.87; Si11 5.77 8.15 14.89; Si17 5.77 4.09 12.99; Si20 3.84 5.44 12.99; H83 3.78 5.98 16.11; Br84 5.77 3.78 16.80", "the path's end": "Si2 3.84 1.38 14.90; Si3 7.69 1.37 14.89; Si5 5.77 2.68 14.84; Si8 3.84 6.86 14.79; Si10 1.90 8.15 14.89; Si11 5.78 8.15 14.89; Si17 5.77 4.08 12.98; Si20 3.84 5.42 12.96; H83 4.09 5.75 16.34; Br84 4.51 4.89 17.57"}, "run_times": ["relaxations with the learned potential PET-MAD and D3(BJ) (84 atoms): 19 s on 8 vCPUs (Intel Xeon).", "search for the step's paths with the learned potential PET-MAD and D3(BJ) (84 atoms): 477 s on 16 vCPUs (AMD EPYC).", "r²SCAN+rVV10 relaxation in our DFT code, with the learned potential PET-MAD choosing the steps, 6 runs (82 to 84 atoms): 49 to 125 s each on 16 vCPUs (AMD EPYC).", "r²SCAN+rVV10 single point in our DFT code, with a search for lower electronic states, 9 runs (82 to 84 atoms): 53 to 218 s each on 16 vCPUs (AMD EPYC).", "r²SCAN+rVV10 search for saddles and their ends in our DFT code, with the learned potential PET-MAD choosing the steps (84 atoms): 2,178 s on 16 vCPUs (AMD EPYC).", "r²SCAN+rVV10 relaxation of a molecule in our DFT code, with the learned potential PET-MAD choosing the steps (2 atoms): 15 s on 8 vCPUs (AMD EPYC).", "r²SCAN+rVV10 single point of a molecule in our DFT code, with a search for lower electronic states (2 atoms): 18 s on 8 vCPUs (Intel Xeon).", "rev-vdW-DF2 single point of a molecule in our DFT code, with a search for lower electronic states (2 atoms): 16 s on 8 vCPUs (AMD EPYC).", "RPBE single point of a molecule in our DFT code, with a search for lower electronic states (2 atoms): 11 s on 8 vCPUs (Intel Xeon).", "HSE06-D3(BJ) single point of a molecule in our DFT code, with a search for lower electronic states (2 atoms): 18 s on 8 vCPUs (AMD EPYC).", "rev-vdW-DF2 single point in our DFT code, with a search for lower electronic states (84 atoms): 45 s on 16 vCPUs (AMD EPYC).", "RPBE single point in our DFT code, with a search for lower electronic states (84 atoms): 69 s on 16 vCPUs (Intel Xeon).", "HSE06-D3(BJ) single point in our DFT code, with a search for lower electronic states (84 atoms): 13 s on one H200.", "rev-vdW-DF2 single points on 2 structures in our DFT code, with a search for lower electronic states (84 atoms): 155 s on 16 vCPUs (AMD EPYC).", "RPBE single points on 2 structures in our DFT code, with a search for lower electronic states (84 atoms): 116 s on 16 vCPUs (AMD EPYC).", "HSE06-D3(BJ) single points on 2 structures in our DFT code, with a search for lower electronic states (84 atoms): 24 s on one H200.", "r²SCAN+rVV10 force constants by finite differences in our DFT code, 3 runs (82 to 84 atoms): 373 to 5,320 s each on 16 vCPUs (AMD EPYC, Intel Xeon).", "r²SCAN+rVV10 force constants by finite differences in our DFT code (2 atoms): 28 s on 8 vCPUs (AMD EPYC)."]}